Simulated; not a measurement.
{"formula": "RbCeZnTe3", "space_group": "Cmcm", "property": "Bader charges", "method": {"name": "r²SCAN+rVV10, with Bader's analysis of the density", "program": "our DFT code", "known_error": "In our tests on over 100 crystals, our DFT code's and VASP's mean charges of an element differed by 0.01 e in the median, and by about 0.3 e at most, in perchlorates, where our DFT code's match a calculation with all the electrons."}, "notes": ["A Bader charge is not an oxidation state: in a salt it's usually smaller, and in an alloy it also counts how the atoms share the space.", "Our own script averages the atoms' charges, and gives any maximum of the density on a bond between two like atoms of a non-metal or metalloid to those atoms.", "The values leave out spin–orbit coupling.", "The remaining notes are on the crystal's structure and ground state.", "r²SCAN leaves the 4f electron of trivalent Ce at the Fermi level, which can make an insulator a metal. A partly filled 4f shell has several states in r²SCAN, and a calculation can end in one that is up to 0.1 eV per atom above the lowest.", "r²SCAN+rVV10 can choose the wrong magnetic order, or give one to a crystal that really has none."], "caution": "The crystal's structure or ground state is in some doubt; see the notes after the results.", "values": {"mean_charges_e": {"Rb": 0.8, "Ce": 1.7, "Zn": 0.52, "Te": -1.01}, "mean_basin_volumes_Å3": {"Rb": 29.4, "Ce": 22.3, "Zn": 17.0, "Te": 48.4}}, "structure": {"cell": {"a": 4.5, "b": 15.842, "c": 12.011}, "sites": [["Rb", "4c", 0, 0.2546, 0.25], ["Ce", "4a", 0, 0, 0], ["Zn", "4c", 0, 0.5396, 0.25], ["Te", "4c", 0, 0.9363, 0.25], ["Te", "8f", 0, 0.3675, 0.5675]], "relaxed_in": "r²SCAN+rVV10", "starting_structure": "a calculated one from the Open Quantum Materials Database"}, "ground_state": {"method": "r²SCAN+rVV10", "program": "our DFT code", "energy_above_hull_meV_per_atom": 6, "magnetic_order": "antiferromagnetic", "kind_of_order_is_decided_in_this_method": false}, "notes_on_the_results": {"notes": ["The remaining notes are on the crystal's structure and ground state.", "The magnetic order is undecided, since the states that were compared may fill their orbitals differently.", "Beside the open 4f shell of trivalent Ce, the gap in r²SCAN+rVV10 usually opens at the 4f levels, and one of this size was typically a third of HSE06's in our tests."]}, "run_times": {"this_property": ["Our DFT code, r²SCAN+rVV10 single point with Bader charges (24 atoms, 48 k-points, spin-polarised): 4.3 min on 16 vCPUs (Intel Xeon)."]}}